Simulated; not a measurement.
{"fragment": "I", "formula": "I", "covered_by": "Si*, 14 in the cell, or 14.4 a nm²", "face": "CsCl-type RuSi(110)", "about": "Part of a network of reactions for the thermal atomic layer deposition of RuSi on itself. The slab was cut from the crystal at rev-vdW-DF2's lattice (a = 2.931 Å), and is 6.3 Å thick, with its lowest 50% of atoms held and Ru and Si outermost. In rev-vdW-DF2 it had the lowest surface energy of 8 endings of 5 low-index faces that aren't polar, each in its smallest cell, at chemical potentials midway between those of the film's equilibria with its two neighbouring solids. In rev-vdW-DF2's tests of this slab with Cl, CO and an adatom, a finer k-mesh than the energies' moved an energy of adsorption by up to 0.03 eV (1.5%), a wider cell (where the site was the same) by 0.02 eV (1.1%), and more held layers by 0.04 eV (2.2%), where the percentages are of those energies' mean size. The film is taken to be this form of the crystal, though it may grow in another, or be amorphous.", "method": "Plane-wave PAW DFT in our DFT code. rev-vdW-DF2 made the structures and vibrations, from starts that learned potentials proposed, and r²SCAN+rVV10, optB88-vdW and RPBE are single points on those structures. optB88-vdW is close kin to rev-vdW-DF2, so their agreement shows little. RPBE has no dispersion, so it binds large fragments too weakly, to the slab and to each other. A star marks what is adsorbed. Energies are electronic, with no zero-point energy unless they say so. PET-MAD ran with D3 dispersion. The slab is Ru32Si32, with its lowest 32 atoms held, in a cell of 0.97 nm² by 25 Å, with a dipole correction. Its k-mesh is 2×2 shifted for structures and 3×3 for energies, which are extrapolated from a Gaussian smearing of 0.2 eV. Each energy had a search for lower electronic states. rev-vdW-DF2's also tested for a magnet, and the other methods have spin only where it found one. In a bond or a structure the slab's atoms are marked (s) and the layer's (l), and z is from the slab's highest atom under the layer alone. Atoms count as bonded within 1.22 times the sum of their covalent radii plus 0.1 Å, and hollows of different stacking aren't told apart. Wavenumbers are with the slab held still, so by the reduced mass the stretch of a bond to one of its atoms is too low, by up to about half where that atom is much the lighter. The layer is held still too, so the stretch of a heavy atom's bond to one of its light atoms can be several times too low. The layer serves as the surface. Its atoms stay near their places in the lowest arrangement found in which all touch the slab, and none of the slab's moves by over about 1.8 Å. Each energy is taken against that layer alone. Whatever the equation names is added to the whole layer. Whether such a layer would form, or last at a process's temperature, isn't tested here.", "the_layer_alone_in_rev-vdW-DF2": {"copies_by_their_bonds": {"Si to 1 Ru and 1 Si": 10, "Si to 2 Ru and 1 Si": 4}, "contacts_of_bonding_length_between_copies": {"Si–Si": 22}}, "known_errors": ["Against 9 binding energies of H, O and small molecules on Ru, Rh and Ir, derived from measurements, the mean absolute error was 0.33 eV (29% of the mean size) in rev-vdW-DF2, 0.49 (43%) in r²SCAN+rVV10, 0.33 (29%) in optB88-vdW and 0.29 (25%) in RPBE. In rev-vdW-DF2, all of them were too strong. RPBE's error is mostly that of NH₃ and two alkanes, which it binds too weakly or not at all. In rev-vdW-DF2, 7 differences between them of over 0.2 eV (0.61 on average) were 25% off, and 100% had the right sign. So rev-vdW-DF2 missed our pass mark (0.2 eV and 25%, with differences under 50% off and 85% right in sign). Trends between faces are barely tested. No measured case had a halogen, a precursor or a large ligand, or was on Mo or a compound.", "That check is of clean faces. Among spectators only two values were checked, water's binding among O on Ru and CO's barrier to burning among O on Rh (with 0.44 of a layer, against the measured 0.5), and the mean absolute error was 0.18 eV (20% of the mean size) in rev-vdW-DF2, 0.33 (37%) in r²SCAN+rVV10, 0.18 (21%) in optB88-vdW and 0.27 (30%) in RPBE. These are too few for a pass.", "A lower arrangement may exist. A fragment that is no step's reactant has seldom had such a start.", "Of 161 random states and tops on covered faces, a search twice as long from another seed found one lower by over 0.1 eV for 29 (18%), by 1.12 eV at most, and only a higher one for 25. It found one for 1 of the 2 that had none.", "In 14 random cases with no spin in the narrower cells, VASP's r²SCAN+rVV10 gave the saddles' heights over their two ends within 0.008 eV of this program's on average (1.0% of their mean size), and 0.04 eV at worst."], "search": "The learned potential PET-MAD relaxed 32 starts. Another learned potential relaxed the lowest again, with more starts. DFT relaxed 5 of the proposed structures.", "reaction": "I(g) → I*", "its_energy_eV": {"covered": {"rev-vdW-DF2": -2.41, "r²SCAN+rVV10": -2.38, "optB88-vdW": -2.47, "RPBE": -2.03, "range": "0.44 eV, 19% of their mean size (0.09 eV without RPBE)", "signs": "agree"}, "clean": {"rev-vdW-DF2": -2.73, "r²SCAN+rVV10": -2.78, "optB88-vdW": -2.67, "RPBE": -2.12}}, "rise_from_the_clean_face_eV": {"rev-vdW-DF2": 0.32, "r²SCAN+rVV10": 0.4, "optB88-vdW": 0.2, "RPBE": 0.09, "range": "0.31 eV, 123% of their mean size (0.20 eV without RPBE)", "signs": "agree"}, "in_rev-vdW-DF2": {"bonded": "I to 1 Si", "bonded_on_the_clean_face": "I to 2 Ru", "bonds_to_the_slab_Å": {"I1–Si(l)": [2.52]}, "bader_charge_e": -0.48, "work_function_eV": {"the_layer_alone": 4.31, "with_it": 4.81}, "structure_Å": "I1 0.00 0.00 5.40; Si(l) 0.03 -0.36 2.91"}, "notes_on_the_results": {"doubts": ["I* moves an atom of the slab or the layer by 0.8 Å, so it doesn't simply lie on the face as that was cut."]}, "run_times": ["a search for a fragment's layers with the learned potential PET-MAD (84 atoms): 1,604 s on 16 vCPUs (AMD EPYC).", "anneals by molecular dynamics, and relaxations with a learned potential, and not DFT (78 atoms): 102 s on one shared H100.", "relaxations with a learned potential, and not DFT, 2 runs (78 to 79 atoms): 2 to 7 s each on one shared H100.", "rev-vdW-DF2 relaxation of a slab in our DFT code, 10 runs (78 to 79 atoms): 53 to 189 s each on 16 vCPUs (AMD EPYC, Intel Xeon).", "rev-vdW-DF2 single point on a slab in our DFT code, with a search for lower electronic states, 4 runs (78 to 79 atoms): 32 to 433 s each on 16 vCPUs (AMD EPYC, Intel Xeon).", "a search for a fragment's poses with the learned potential PET-MAD (79 atoms): 68 s on 16 vCPUs (AMD EPYC).", "r²SCAN+rVV10 single point on a slab in our DFT code, with a search for lower electronic states, 2 runs (78 to 79 atoms): 114 to 119 s each on 16 vCPUs (AMD EPYC).", "optB88-vdW single point on a slab in our DFT code, with a search for lower electronic states, 2 runs (78 to 79 atoms): 37 to 48 s each on 16 vCPUs (AMD EPYC, Intel Xeon).", "RPBE single point on a slab in our DFT code, with a search for lower electronic states, 2 runs (78 to 79 atoms): 26 to 43 s each on 16 vCPUs (AMD EPYC, Intel Xeon).", "rev-vdW-DF2 force constants of an adsorbate by finite differences in our DFT code (79 atoms): 56 s on 16 vCPUs (AMD EPYC)."]}